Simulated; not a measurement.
{"material": "amorphous Sc₀.₇Ta₀.₃O₁.₈ on GaN", "family": "amorphous insulators on GaN and silicon carbide", "design": {"channel": "GaN", "host": "Sc", "guest": "Ta", "share": 0.3, "nitrogen": 0}, "what": "one periodic stack of amorphous Sc₀.₇Ta₀.₃O₁.₈ and GaN(0001), with two interfaces", "formula": "Ga120Sc28Ta12H18N120O81", "method": "Quenched from the melt with the learned potential PET-MAD, and partly relaxed in r²SCAN with the channel's inner planes held. The barriers use this stack's line-up, HSE06 edges for the channel, and dielectric-dependent PBE0 edges for the vibrating glass. The channel is two mirrored halves, whose backs are capped with hydrogen and face each other across a gap.", "check_against_measurements": {"summary": "Barriers for holes were compared with 18 photoemission values from three groups, mostly of simple oxides on GaN. A change of insulator within one group's values was 0.63 eV off, against 1.03 eV for predicting no change, but among the metal oxides alone it was hardly better than predicting no change. Barriers for electrons failed the same check (1.6 eV off, no better than no change), and oxynitrides, the interface's own dipole and the other properties are unchecked.", "properties": {"barrier for holes": {"bar": "missed, with an error in a change of 0.63 eV, where 0.5 was allowed and predicting no change gives 1.03", "least_change_taken_as_resolved": "0.65 eV"}}, "failed": {"barrier for electrons": "an error in a change of 1.63 eV, against a bar of 0.50 and 1.60 for predicting no change"}}, "known_limit": "Against 12 measured cases on GaN and SiC, ten of this method's conduction edges were within about 0.8 eV, as often high as low. MgO's was about 3 eV too low, and that of an oxide of Al and Ti 1.5 eV too high. So a change in the barrier for electrons between insulators was no better than predicting none.", "caveats": ["By our own rule, a cell is partly crystallised if its cations' strongest Bragg peak is over half a perfect crystal's. Glassy ones have 0.15 to 0.4 of it, and some lie between.", "The hybrid's gaps of these glasses can miss those of real films by about 2 eV either way. Silica's is 9.9 eV against a measured 8.9 (Afanas'ev and Stesmans, 2000), and MgO's barriers on GaN are 2.3 eV for holes and 0.1 for electrons, against a measured 1.2 and 2.8 (Supardan and colleagues, 2019)."], "quench_ps": 13.8, "partly_crystallised": false, "strongest_bragg_peak_of_the_cations": 0.312, "barriers_ev": {"electrons": 1.513, "holes": 1.179}, "r2scan_gap_at_one_k_point_ev": 2.38, "largest_force_left_ev_angstrom": 0.077, "structure_from_learned_potential": {"lattice_angstrom": [[9.567, 5.524, 0.0], [-9.567, 5.524, 0.0], [0.0, 0.0, 47.226]], "sites_fractional": [["Ga", 0.0025, 0.5028, 0.5925], ["Ga", 0.1769, 0.8363, 0.5923], ["Ga", 0.0071, 0.0033, 0.5927], ["Ga", 0.1704, 0.3345, 0.5926], ["Ga", 0.3371, 0.668, 0.5933], ["Ga", 0.3406, 0.1691, 0.5961], ["Ga", 0.5079, 0.505, 0.5943], ["Ga", 0.6768, 0.8386, 0.5961], ["Ga", 0.5026, 0.9993, 0.5953], ["Ga", 0.6763, 0.3371, 0.5946], ["Ga", 0.8381, 0.6688, 0.593], ["Ga", 0.8388, 0.1686, 0.595], ["N", 0.1705, 0.6677, 0.5795], ["N", 0.3408, 0.0043, 0.5803], ["N", 0.1754, 0.1705, 0.5806], ["N", 0.3393, 0.5017, 0.5806], ["N", 0.5062, 0.8344, 0.5817], ["N", 0.5079, 0.3369, 0.5813], ["N", 0.6724, 0.6712, 0.5802], ["N", 0.8398, 0.004, 0.5803], ["N", 0.6701, 0.1669, 0.5817], ["N", 0.8371, 0.5023, 0.5797], ["N", 0.0075, 0.8352, 0.5802], ["N", 0.0024, 0.3348, 0.5801], ["Ga", 0.167, 0.6667, 0.5386], ["Ga", 0.3349, 0.0014, 0.5392], ["Ga", 0.1684, 0.1671, 0.5392], ["Ga", 0.3346, 0.5003, 0.5392], ["Ga", 0.5015, 0.8338, 0.5398], ["Ga", 0.501, 0.3337, 0.5398], ["Ga", 0.6671, 0.6675, 0.5393], ["Ga", 0.8336, 0.0003, 0.5393], ["Ga", 0.667, 0.1666, 0.5398], ["Ga", 0.8332, 0.5, 0.5387], ["Ga", 0.0008, 0.8334, 0.5389], ["Ga", 0.9996, 0.3328, 0.539], ["N", 0.0, 0.5, 0.5256], ["N", 0.1667, 0.8333, 0.5256], ["N", 0.0, 0.0, 0.5256], ["N", 0.1667, 0.3333, 0.5256], ["N", 0.3333, 0.6667, 0.5256], ["N", 0.3333, 0.1667, 0.5256], ["N", 0.5, 0.5, 0.5256], ["N", 0.6667, 0.8333, 0.5256], ["N", 0.5, 0.0, 0.5256], ["N", 0.6667, 0.3333, 0.5256], ["N", 0.8333, 0.6667, 0.5256], ["N", 0.8333, 0.1667, 0.5256], ["Ga", 0.0, 0.5, 0.4841], ["Ga", 0.1667, 0.8333, 0.4841], ["Ga", 0.0, 0.0, 0.4841], ["Ga", 0.1667, 0.3333, 0.4841], ["Ga", 0.3333, 0.6667, 0.4841], ["Ga", 0.3333, 0.1667, 0.4841], ["Ga", 0.5, 0.5, 0.4841], ["Ga", 0.6667, 0.8333, 0.4841], ["Ga", 0.5, 0.0, 0.4841], ["Ga", 0.6667, 0.3333, 0.4841], ["Ga", 0.8333, 0.6667, 0.4841], ["Ga", 0.8333, 0.1667, 0.4841], ["N", 0.1667, 0.6667, 0.4706], ["N", 0.3333, 1.0, 0.4706], ["N", 0.1667, 0.1667, 0.4706], ["N", 0.3333, 0.5, 0.4706], ["N", 0.5, 0.8333, 0.4706], ["N", 0.5, 0.3333, 0.4706], ["N", 0.6667, 0.6667, 0.4706], ["N", 0.8333, 1.0, 0.4706], ["N", 0.6667, 0.1667, 0.4706], ["N", 0.8333, 0.5, 0.4706], ["N", 0.0, 0.8333, 0.4706], ["N", 1.0, 0.3333, 0.4706], ["Ga", 0.1667, 0.6667, 0.4291], ["Ga", 0.3333, 1.0, 0.4291], ["Ga", 0.1667, 0.1667, 0.4291], ["Ga", 0.3333, 0.5, 0.4291], ["Ga", 0.5, 0.8333, 0.4291], ["Ga", 0.5, 0.3333, 0.4291], ["Ga", 0.6667, 0.6667, 0.4291], ["Ga", 0.8333, 1.0, 0.4291], ["Ga", 0.6667, 0.1667, 0.4291], ["Ga", 0.8333, 0.5, 0.4291], ["Ga", 0.0, 0.8333, 0.4291], ["Ga", 1.0, 0.3333, 0.4291], ["N", 0.0, 0.5, 0.4156], ["N", 0.1667, 0.8333, 0.4156], ["N", 0.0, 0.0, 0.4156], ["N", 0.1667, 0.3333, 0.4156], ["N", 0.3333, 0.6667, 0.4156], ["N", 0.3333, 0.1667, 0.4156], ["N", 0.5, 0.5, 0.4156], ["N", 0.6667, 0.8333, 0.4156], ["N", 0.5, 0.0, 0.4156], ["N", 0.6667, 0.3333, 0.4156], ["N", 0.8333, 0.6667, 0.4156], ["N", 0.8333, 0.1667, 0.4156], ["Ga", 0.0, 0.5, 0.3741], ["Ga", 0.1667, 0.8333, 0.3741], ["Ga", 0.0, 0.0, 0.3741], ["Ga", 0.1667, 0.3333, 0.3741], ["Ga", 0.3333, 0.6667, 0.3741], ["Ga", 0.3333, 0.1667, 0.3741], ["Ga", 0.5, 0.5, 0.3741], ["Ga", 0.6667, 0.8333, 0.3741], ["Ga", 0.5, 0.0, 0.3741], ["Ga", 0.6667, 0.3333, 0.3741], ["Ga", 0.8333, 0.6667, 0.3741], ["Ga", 0.8333, 0.1667, 0.3741], ["N", 0.1667, 0.6667, 0.3606], ["N", 0.3333, 1.0, 0.3606], ["N", 0.1667, 0.1667, 0.3606], ["N", 0.3333, 0.5, 0.3606], ["N", 0.5, 0.8333, 0.3606], ["N", 0.5, 0.3333, 0.3606], ["N", 0.6667, 0.6667, 0.3606], ["N", 0.8333, 1.0, 0.3606], ["N", 0.6667, 0.1667, 0.3606], ["N", 0.8333, 0.5, 0.3606], ["N", 0.0, 0.8333, 0.3606], ["N", 1.0, 0.3333, 0.3606], ["H", 0.3333, 1.0, 0.339], ["H", 0.1667, 0.1667, 0.339], ["H", 0.3333, 0.5, 0.339], ["H", 0.5, 0.8333, 0.339], ["H", 0.6667, 0.6667, 0.339], ["H", 0.6667, 0.1667, 0.339], ["H", 0.8333, 0.5, 0.339], ["H", 0.0, 0.8333, 0.339], ["H", 1.0, 0.3333, 0.339], ["Ga", 0.9983, 0.5023, 0.9983], ["Ga", 0.1651, 0.8362, 0.9999], ["Ga", 0.9992, 0.9996, 0.0004], ["Ga", 0.1663, 0.3369, 0.0022], ["Ga", 0.3315, 0.6695, 0.9983], ["Ga", 0.3336, 0.1676, 0.0015], ["Ga", 0.501, 0.5031, 0.0012], ["Ga", 0.6643, 0.8341, 0.9998], ["Ga", 0.4945, 0.9998, 0.9995], ["Ga", 0.668, 0.3379, 0.9993], ["Ga", 0.8305, 0.6675, 0.0], ["Ga", 0.8309, 0.1684, 0.002], ["N", 0.1657, 0.6687, 0.0126], ["N", 0.332, 0.001, 0.0147], ["N", 0.1655, 0.1681, 0.0136], ["N", 0.3328, 0.5031, 0.0134], ["N", 0.4983, 0.8351, 0.0131], ["N", 0.5003, 0.3361, 0.0139], ["N", 0.6654, 0.6693, 0.0141], ["N", 0.8318, 0.0003, 0.0134], ["N", 0.6631, 0.1672, 0.0126], ["N", 0.8331, 0.5028, 0.0138], ["N", 0.997, 0.8339, 0.0133], ["N", 0.9989, 0.3359, 0.0139], ["Ga", 0.1666, 0.6668, 0.0542], ["Ga", 0.3334, 0.9997, 0.0553], ["Ga", 0.1667, 0.1666, 0.0552], ["Ga", 0.3338, 0.5012, 0.055], ["Ga", 0.4996, 0.8334, 0.0545], ["Ga", 0.5006, 0.3339, 0.0551], ["Ga", 0.667, 0.6672, 0.0551], ["Ga", 0.833, 0.9994, 0.055], ["Ga", 0.6654, 0.1667, 0.0547], ["Ga", 0.8336, 0.5005, 0.0547], ["Ga", 0.9997, 0.833, 0.0548], ["Ga", 0.9999, 0.3345, 0.0552], ["N", 0.0, 0.5, 0.0685], ["N", 0.1667, 0.8333, 0.0685], ["N", 0.0, 0.0, 0.0685], ["N", 0.1667, 0.3333, 0.0685], ["N", 0.3333, 0.6667, 0.0685], ["N", 0.3333, 0.1667, 0.0685], ["N", 0.5, 0.5, 0.0685], ["N", 0.6667, 0.8333, 0.0685], ["N", 0.5, 0.0, 0.0685], ["N", 0.6667, 0.3333, 0.0685], ["N", 0.8333, 0.6667, 0.0685], ["N", 0.8333, 0.1667, 0.0685], ["Ga", 0.0, 0.5, 0.11], ["Ga", 0.1667, 0.8333, 0.11], ["Ga", 0.0, 0.0, 0.11], ["Ga", 0.1667, 0.3333, 0.11], ["Ga", 0.3333, 0.6667, 0.11], ["Ga", 0.3333, 0.1667, 0.11], ["Ga", 0.5, 0.5, 0.11], ["Ga", 0.6667, 0.8333, 0.11], ["Ga", 0.5, 0.0, 0.11], ["Ga", 0.6667, 0.3333, 0.11], ["Ga", 0.8333, 0.6667, 0.11], ["Ga", 0.8333, 0.1667, 0.11], ["N", 0.1667, 0.6667, 0.1235], ["N", 0.3333, 1.0, 0.1235], ["N", 0.1667, 0.1667, 0.1235], ["N", 0.3333, 0.5, 0.1235], ["N", 0.5, 0.8333, 0.1235], ["N", 0.5, 0.3333, 0.1235], ["N", 0.6667, 0.6667, 0.1235], ["N", 0.8333, 1.0, 0.1235], ["N", 0.6667, 0.1667, 0.1235], ["N", 0.8333, 0.5, 0.1235], ["N", 0.0, 0.8333, 0.1235], ["N", 1.0, 0.3333, 0.1235], ["Ga", 0.1667, 0.6667, 0.165], ["Ga", 0.3333, 1.0, 0.165], ["Ga", 0.1667, 0.1667, 0.165], ["Ga", 0.3333, 0.5, 0.165], ["Ga", 0.5, 0.8333, 0.165], ["Ga", 0.5, 0.3333, 0.165], ["Ga", 0.6667, 0.6667, 0.165], ["Ga", 0.8333, 1.0, 0.165], ["Ga", 0.6667, 0.1667, 0.165], ["Ga", 0.8333, 0.5, 0.165], ["Ga", 0.0, 0.8333, 0.165], ["Ga", 1.0, 0.3333, 0.165], ["N", 0.0, 0.5, 0.1785], ["N", 0.1667, 0.8333, 0.1785], ["N", 0.0, 0.0, 0.1785], ["N", 0.1667, 0.3333, 0.1785], ["N", 0.3333, 0.6667, 0.1785], ["N", 0.3333, 0.1667, 0.1785], ["N", 0.5, 0.5, 0.1785], ["N", 0.6667, 0.8333, 0.1785], ["N", 0.5, 0.0, 0.1785], ["N", 0.6667, 0.3333, 0.1785], ["N", 0.8333, 0.6667, 0.1785], ["N", 0.8333, 0.1667, 0.1785], ["Ga", 0.0, 0.5, 0.22], ["Ga", 0.1667, 0.8333, 0.22], ["Ga", 0.0, 0.0, 0.22], ["Ga", 0.1667, 0.3333, 0.22], ["Ga", 0.3333, 0.6667, 0.22], ["Ga", 0.3333, 0.1667, 0.22], ["Ga", 0.5, 0.5, 0.22], ["Ga", 0.6667, 0.8333, 0.22], ["Ga", 0.5, 0.0, 0.22], ["Ga", 0.6667, 0.3333, 0.22], ["Ga", 0.8333, 0.6667, 0.22], ["Ga", 0.8333, 0.1667, 0.22], ["N", 0.1667, 0.6667, 0.2335], ["N", 0.3333, 1.0, 0.2335], ["N", 0.1667, 0.1667, 0.2335], ["N", 0.3333, 0.5, 0.2335], ["N", 0.5, 0.8333, 0.2335], ["N", 0.5, 0.3333, 0.2335], ["N", 0.6667, 0.6667, 0.2335], ["N", 0.8333, 1.0, 0.2335], ["N", 0.6667, 0.1667, 0.2335], ["N", 0.8333, 0.5, 0.2335], ["N", 0.0, 0.8333, 0.2335], ["N", 1.0, 0.3333, 0.2335], ["H", 0.3333, 1.0, 0.2551], ["H", 0.1667, 0.1667, 0.2551], ["H", 0.3333, 0.5, 0.2551], ["H", 0.5, 0.8333, 0.2551], ["H", 0.6667, 0.6667, 0.2551], ["H", 0.6667, 0.1667, 0.2551], ["H", 0.8333, 0.5, 0.2551], ["H", 0.0, 0.8333, 0.2551], ["H", 1.0, 0.3333, 0.2551], ["O", 0.0044, 0.029, 0.9606], ["O", 0.9977, 0.4988, 0.6321], ["Sc", 0.5468, 0.2216, 0.7127], ["O", 0.0608, 0.9681, 0.7878], ["O", 0.0952, 0.8414, 0.747], ["Ta", 0.2687, 0.5572, 0.78], ["Sc", 0.2595, 0.019, 0.7689], ["O", 0.5019, 0.5071, 0.961], ["O", 0.7565, 0.0299, 0.6852], ["O", 0.8962, 0.8575, 0.682], ["Sc", 0.7091, 0.3782, 0.8594], ["O", 0.9583, 0.3363, 0.7383], ["O", 0.5035, 0.6665, 0.9177], ["O", 0.8073, 0.6658, 0.961], ["Sc", 0.4209, 0.6747, 0.7088], ["Ta", 0.2089, 0.8624, 0.8796], ["Sc", 0.1889, 0.3098, 0.8222], ["Sc", 0.6756, 0.1215, 0.6611], ["O", 0.9796, 0.497, 0.9604], ["O", 0.0232, 0.0007, 0.6314], ["O", 0.2957, 0.6456, 0.6316], ["O", 0.1685, 0.7064, 0.8579], ["O", 0.4432, 0.3074, 0.6911], ["O", 0.4572, 0.1687, 0.915], ["O", 0.9086, 0.6301, 0.7903], ["O", 0.744, 0.1289, 0.8585], ["Sc", 0.9199, 0.0603, 0.6583], ["O", 0.4082, 0.0252, 0.7904], ["Ta", 0.7743, 0.1605, 0.8962], ["O", 0.2299, 0.2832, 0.7293], ["O", 0.8778, 0.0492, 0.7455], ["O", 0.6004, 0.368, 0.7443], ["Ta", 0.931, 0.7842, 0.7716], ["O", 0.2036, 0.4988, 0.8225], ["Sc", 0.7535, 0.886, 0.7109], ["O", 0.1532, 0.3446, 0.6317], ["O", 0.6709, 0.5253, 0.9165], ["O", 0.6714, 0.3558, 0.9608], ["O", 0.1125, 0.5886, 0.7829], ["O", 0.1956, 0.001, 0.9077], ["O", 0.0099, 0.4294, 0.6804], ["Sc", 0.6915, 0.6814, 0.6553], ["O", 0.5281, 0.5608, 0.7483], ["Ta", 0.32, 0.0068, 0.9385], ["Sc", 0.5231, 0.3471, 0.6522], ["Sc", 0.329, 0.2031, 0.8865], ["O", 0.1762, 0.8806, 0.9625], ["O", 0.331, 0.0055, 0.8575], ["O", 0.5082, 0.2955, 0.8637], ["O", 0.9679, 0.6547, 0.9067], ["Ta", 0.8748, 0.7148, 0.8843], ["O", 0.3968, 0.2413, 0.7889], ["O", 0.8531, 0.6716, 0.6321], ["Ta", 0.7987, 0.1674, 0.752], ["Ta", 0.8615, 0.471, 0.6648], ["O", 0.2659, 0.562, 0.7393], ["O", 0.8983, 0.4099, 0.8392], ["O", 0.739, 0.3001, 0.6861], ["Sc", 0.3442, 0.5003, 0.9379], ["O", 0.4385, 0.7041, 0.79], ["O", 0.6054, 0.6851, 0.6938], ["O", 0.2671, 0.3846, 0.7828], ["O", 0.6532, 0.8186, 0.9605], ["Sc", 0.9946, 0.7736, 0.7092], ["Ta", 0.1652, 0.4914, 0.652], ["Sc", 0.911, 0.0301, 0.79], ["Sc", 0.9337, 0.497, 0.7597], ["O", 0.0752, 0.185, 0.6851], ["O", 0.159, 0.3373, 0.9607], ["O", 0.7726, 0.5804, 0.8576], ["O", 0.3535, 0.1695, 0.9627], ["O", 0.1988, 0.8468, 0.6319], ["O", 0.3727, 0.1805, 0.6341], ["O", 0.6399, 0.0053, 0.9134], ["Sc", 0.3964, 0.3482, 0.7544], ["O", 0.4634, 0.977, 0.9602], ["O", 0.7897, 0.8187, 0.7901], ["O", 0.341, 0.6625, 0.9594], ["O", 0.8343, 0.1566, 0.6342], ["O", 0.9855, 0.1946, 0.8152], ["O", 0.6244, 0.1299, 0.7401], ["Sc", 0.0716, 0.5713, 0.8274], ["O", 0.7166, 0.5197, 0.6785], ["O", 0.7742, 0.3297, 0.901], ["O", 0.9554, 0.1799, 0.9063], ["O", 0.3464, 0.7838, 0.6844], ["Sc", 0.5098, 0.3377, 0.9375], ["O", 0.8008, 0.313, 0.7786], ["Sc", 0.2426, 0.1629, 0.699], ["O", 0.2752, 0.4999, 0.684], ["Sc", 0.4131, 0.17, 0.8298], ["O", 0.6258, 0.2483, 0.8207], ["O", 0.2568, 0.2124, 0.846], ["O", 0.1895, 0.9446, 0.6829], ["Sc", 0.6045, 0.7448, 0.7677], ["O", 0.7096, 0.8431, 0.6341], ["Sc", 0.5702, 0.2147, 0.7787], ["Ta", 0.6734, 0.6831, 0.9357], ["O", 0.7967, 0.8042, 0.9071], ["O", 0.3502, 0.1294, 0.7343], ["O", 0.4949, 0.9835, 0.6349], ["Sc", 0.6756, 0.5539, 0.7211], ["O", 0.9954, 0.6624, 0.6763], ["O", 0.3251, 0.8597, 0.9115], ["O", 0.5326, 0.5144, 0.6334], ["O", 0.4851, 0.0746, 0.6825], ["Sc", 0.4839, 0.8335, 0.9351], ["Sc", 0.025, 0.838, 0.6497], ["Sc", 0.8066, 0.2242, 0.8199], ["O", 0.0301, 0.8508, 0.8654], ["Sc", 0.841, 0.4996, 0.9372], ["O", 0.7032, 0.3482, 0.6347], ["Sc", 0.1173, 0.3561, 0.7113], ["Ta", 0.0019, 0.1787, 0.9451], ["O", 0.8165, 0.7659, 0.7372], ["Ta", 0.3389, 0.919, 0.6635], ["O", 0.5783, 0.8312, 0.7339], ["O", 0.8523, 0.173, 0.9621], ["O", 0.8796, 0.5836, 0.7299], ["O", 0.3407, 0.3444, 0.9147], ["O", 0.7448, 0.0676, 0.788]]}, "structure_after_r2scan": {"lattice_angstrom": [[9.567, 5.524, 0.0], [-9.567, 5.524, 0.0], [0.0, 0.0, 47.226]], "sites_fractional": [["Ga", 0.9995, 0.5004, 0.5925], ["Ga", 0.1736, 0.834, 0.5922], ["Ga", 0.0046, 0.0012, 0.5928], ["Ga", 0.1673, 0.3321, 0.5925], ["Ga", 0.3335, 0.6647, 0.5937], ["Ga", 0.3384, 0.1674, 0.596], ["Ga", 0.505, 0.5022, 0.5942], ["Ga", 0.6744, 0.8365, 0.5962], ["Ga", 0.499, 0.9961, 0.5954], ["Ga", 0.673, 0.335, 0.5944], ["Ga", 0.835, 0.6663, 0.5929], ["Ga", 0.8353, 0.166, 0.5952], ["N", 0.168, 0.6654, 0.5796], ["N", 0.338, 0.0021, 0.5804], ["N", 0.1728, 0.1684, 0.5807], ["N", 0.3365, 0.4993, 0.5807], ["N", 0.5031, 0.8315, 0.5819], ["N", 0.5055, 0.3349, 0.5811], ["N", 0.6697, 0.6692, 0.5803], ["N", 0.8375, 0.0022, 0.5804], ["N", 0.6667, 0.1643, 0.5818], ["N", 0.8346, 0.5001, 0.5796], ["N", 0.0048, 0.8332, 0.5802], ["N", 0.9993, 0.3325, 0.5802], ["Ga", 0.1668, 0.6665, 0.5387], ["Ga", 0.3347, 0.0012, 0.5393], ["Ga", 0.1681, 0.1669, 0.5393], ["Ga", 0.3342, 0.5001, 0.5392], ["Ga", 0.501, 0.8334, 0.54], ["Ga", 0.5007, 0.3335, 0.5398], ["Ga", 0.6668, 0.6674, 0.5393], ["Ga", 0.8334, 0.0002, 0.5394], ["Ga", 0.6665, 0.1662, 0.5399], ["Ga", 0.833, 0.4998, 0.5387], ["Ga", 0.0005, 0.8332, 0.5389], ["Ga", 0.9992, 0.3326, 0.539], ["N", 0.0, 0.5, 0.5256], ["N", 0.1667, 0.8333, 0.5256], ["N", 0.0, 0.0, 0.5256], ["N", 0.1667, 0.3333, 0.5256], ["N", 0.3333, 0.6667, 0.5256], ["N", 0.3333, 0.1667, 0.5256], ["N", 0.5, 0.5, 0.5256], ["N", 0.6667, 0.8333, 0.5256], ["N", 0.5, 0.0, 0.5256], ["N", 0.6667, 0.3333, 0.5256], ["N", 0.8333, 0.6667, 0.5256], ["N", 0.8333, 0.1667, 0.5256], ["Ga", 0.0, 0.5, 0.4841], ["Ga", 0.1667, 0.8333, 0.4841], ["Ga", 0.0, 0.0, 0.4841], ["Ga", 0.1667, 0.3333, 0.4841], ["Ga", 0.3333, 0.6667, 0.4841], ["Ga", 0.3333, 0.1667, 0.4841], ["Ga", 0.5, 0.5, 0.4841], ["Ga", 0.6667, 0.8333, 0.4841], ["Ga", 0.5, 0.0, 0.4841], ["Ga", 0.6667, 0.3333, 0.4841], ["Ga", 0.8333, 0.6667, 0.4841], ["Ga", 0.8333, 0.1667, 0.4841], ["N", 0.1667, 0.6667, 0.4706], ["N", 0.3333, 1.0, 0.4706], ["N", 0.1667, 0.1667, 0.4706], ["N", 0.3333, 0.5, 0.4706], ["N", 0.5, 0.8333, 0.4706], ["N", 0.5, 0.3333, 0.4706], ["N", 0.6667, 0.6667, 0.4706], ["N", 0.8333, 1.0, 0.4706], ["N", 0.6667, 0.1667, 0.4706], ["N", 0.8333, 0.5, 0.4706], ["N", 0.0, 0.8333, 0.4706], ["N", 1.0, 0.3333, 0.4706], ["Ga", 0.1667, 0.6667, 0.4291], ["Ga", 0.3333, 1.0, 0.4291], ["Ga", 0.1667, 0.1667, 0.4291], ["Ga", 0.3333, 0.5, 0.4291], ["Ga", 0.5, 0.8333, 0.4291], ["Ga", 0.5, 0.3333, 0.4291], ["Ga", 0.6667, 0.6667, 0.4291], ["Ga", 0.8333, 1.0, 0.4291], ["Ga", 0.6667, 0.1667, 0.4291], ["Ga", 0.8333, 0.5, 0.4291], ["Ga", 0.0, 0.8333, 0.4291], ["Ga", 1.0, 0.3333, 0.4291], ["N", 0.0, 0.5, 0.4156], ["N", 0.1667, 0.8333, 0.4156], ["N", 0.0, 0.0, 0.4156], ["N", 0.1667, 0.3333, 0.4156], ["N", 0.3333, 0.6667, 0.4156], ["N", 0.3333, 0.1667, 0.4156], ["N", 0.5, 0.5, 0.4156], ["N", 0.6667, 0.8333, 0.4156], ["N", 0.5, 0.0, 0.4156], ["N", 0.6667, 0.3333, 0.4156], ["N", 0.8333, 0.6667, 0.4156], ["N", 0.8333, 0.1667, 0.4156], ["Ga", 0.0, 0.5, 0.3741], ["Ga", 0.1667, 0.8333, 0.3741], ["Ga", 0.0, 0.0, 0.3741], ["Ga", 0.1667, 0.3333, 0.3741], ["Ga", 0.3333, 0.6667, 0.3741], ["Ga", 0.3333, 0.1667, 0.3741], ["Ga", 0.5, 0.5, 0.3741], ["Ga", 0.6667, 0.8333, 0.3741], ["Ga", 0.5, 0.0, 0.3741], ["Ga", 0.6667, 0.3333, 0.3741], ["Ga", 0.8333, 0.6667, 0.3741], ["Ga", 0.8333, 0.1667, 0.3741], ["N", 0.1667, 0.6667, 0.3606], ["N", 0.3333, 1.0, 0.3606], ["N", 0.1667, 0.1667, 0.3606], ["N", 0.3333, 0.5, 0.3606], ["N", 0.5, 0.8333, 0.3606], ["N", 0.5, 0.3333, 0.3606], ["N", 0.6667, 0.6667, 0.3606], ["N", 0.8333, 1.0, 0.3606], ["N", 0.6667, 0.1667, 0.3606], ["N", 0.8333, 0.5, 0.3606], ["N", 0.0, 0.8333, 0.3606], ["N", 1.0, 0.3333, 0.3606], ["H", 0.3333, 1.0, 0.339], ["H", 0.1667, 0.1667, 0.339], ["H", 0.3333, 0.5, 0.339], ["H", 0.5, 0.8333, 0.339], ["H", 0.6667, 0.6667, 0.339], ["H", 0.6667, 0.1667, 0.339], ["H", 0.8333, 0.5, 0.339], ["H", 0.0, 0.8333, 0.339], ["H", 1.0, 0.3333, 0.339], ["Ga", 0.9966, 0.5006, 0.9985], ["Ga", 0.1628, 0.8342, 0.0005], ["Ga", 0.9973, 0.9975, 0.0005], ["Ga", 0.164, 0.3343, 0.0019], ["Ga", 0.3292, 0.6663, 0.9983], ["Ga", 0.3321, 0.1654, 0.0013], ["Ga", 0.4988, 0.5, 0.0008], ["Ga", 0.6622, 0.832, 0.0001], ["Ga", 0.4916, 0.9964, 0.9992], ["Ga", 0.6658, 0.3356, 0.9991], ["Ga", 0.8283, 0.6653, 1.0], ["Ga", 0.8298, 0.1669, 0.0017], ["N", 0.1643, 0.6669, 0.0128], ["N", 0.3307, 0.9995, 0.0148], ["N", 0.1641, 0.1662, 0.0135], ["N", 0.3312, 0.5002, 0.0133], ["N", 0.4962, 0.8326, 0.0131], ["N", 0.4987, 0.3341, 0.0138], ["N", 0.6628, 0.6666, 0.0141], ["N", 0.8301, 0.9987, 0.0134], ["N", 0.6613, 0.1648, 0.0123], ["N", 0.8309, 0.5007, 0.0138], ["N", 0.9944, 0.8318, 0.0136], ["N", 0.9975, 0.3341, 0.0139], ["Ga", 0.1664, 0.6665, 0.0543], ["Ga", 0.3333, 0.9997, 0.0553], ["Ga", 0.1665, 0.1665, 0.0551], ["Ga", 0.3336, 0.5008, 0.0549], ["Ga", 0.4992, 0.8332, 0.0545], ["Ga", 0.5004, 0.3337, 0.0549], ["Ga", 0.6666, 0.6668, 0.0551], ["Ga", 0.8327, 0.9994, 0.0549], ["Ga", 0.6651, 0.1664, 0.0545], ["Ga", 0.8332, 0.5002, 0.0546], ["Ga", 0.9991, 0.8328, 0.0549], ["Ga", 0.9997, 0.3343, 0.0551], ["N", 0.0, 0.5, 0.0685], ["N", 0.1667, 0.8333, 0.0685], ["N", 0.0, 0.0, 0.0685], ["N", 0.1667, 0.3333, 0.0685], ["N", 0.3333, 0.6667, 0.0685], ["N", 0.3333, 0.1667, 0.0685], ["N", 0.5, 0.5, 0.0685], ["N", 0.6667, 0.8333, 0.0685], ["N", 0.5, 0.0, 0.0685], ["N", 0.6667, 0.3333, 0.0685], ["N", 0.8333, 0.6667, 0.0685], ["N", 0.8333, 0.1667, 0.0685], ["Ga", 0.0, 0.5, 0.11], ["Ga", 0.1667, 0.8333, 0.11], ["Ga", 0.0, 0.0, 0.11], ["Ga", 0.1667, 0.3333, 0.11], ["Ga", 0.3333, 0.6667, 0.11], ["Ga", 0.3333, 0.1667, 0.11], ["Ga", 0.5, 0.5, 0.11], ["Ga", 0.6667, 0.8333, 0.11], ["Ga", 0.5, 0.0, 0.11], ["Ga", 0.6667, 0.3333, 0.11], ["Ga", 0.8333, 0.6667, 0.11], ["Ga", 0.8333, 0.1667, 0.11], ["N", 0.1667, 0.6667, 0.1235], ["N", 0.3333, 1.0, 0.1235], ["N", 0.1667, 0.1667, 0.1235], ["N", 0.3333, 0.5, 0.1235], ["N", 0.5, 0.8333, 0.1235], ["N", 0.5, 0.3333, 0.1235], ["N", 0.6667, 0.6667, 0.1235], ["N", 0.8333, 1.0, 0.1235], ["N", 0.6667, 0.1667, 0.1235], ["N", 0.8333, 0.5, 0.1235], ["N", 0.0, 0.8333, 0.1235], ["N", 1.0, 0.3333, 0.1235], ["Ga", 0.1667, 0.6667, 0.165], ["Ga", 0.3333, 1.0, 0.165], ["Ga", 0.1667, 0.1667, 0.165], ["Ga", 0.3333, 0.5, 0.165], ["Ga", 0.5, 0.8333, 0.165], ["Ga", 0.5, 0.3333, 0.165], ["Ga", 0.6667, 0.6667, 0.165], ["Ga", 0.8333, 1.0, 0.165], ["Ga", 0.6667, 0.1667, 0.165], ["Ga", 0.8333, 0.5, 0.165], ["Ga", 0.0, 0.8333, 0.165], ["Ga", 1.0, 0.3333, 0.165], ["N", 0.0, 0.5, 0.1785], ["N", 0.1667, 0.8333, 0.1785], ["N", 0.0, 0.0, 0.1785], ["N", 0.1667, 0.3333, 0.1785], ["N", 0.3333, 0.6667, 0.1785], ["N", 0.3333, 0.1667, 0.1785], ["N", 0.5, 0.5, 0.1785], ["N", 0.6667, 0.8333, 0.1785], ["N", 0.5, 0.0, 0.1785], ["N", 0.6667, 0.3333, 0.1785], ["N", 0.8333, 0.6667, 0.1785], ["N", 0.8333, 0.1667, 0.1785], ["Ga", 0.0, 0.5, 0.22], ["Ga", 0.1667, 0.8333, 0.22], ["Ga", 0.0, 0.0, 0.22], ["Ga", 0.1667, 0.3333, 0.22], ["Ga", 0.3333, 0.6667, 0.22], ["Ga", 0.3333, 0.1667, 0.22], ["Ga", 0.5, 0.5, 0.22], ["Ga", 0.6667, 0.8333, 0.22], ["Ga", 0.5, 0.0, 0.22], ["Ga", 0.6667, 0.3333, 0.22], ["Ga", 0.8333, 0.6667, 0.22], ["Ga", 0.8333, 0.1667, 0.22], ["N", 0.1667, 0.6667, 0.2335], ["N", 0.3333, 1.0, 0.2335], ["N", 0.1667, 0.1667, 0.2335], ["N", 0.3333, 0.5, 0.2335], ["N", 0.5, 0.8333, 0.2335], ["N", 0.5, 0.3333, 0.2335], ["N", 0.6667, 0.6667, 0.2335], ["N", 0.8333, 1.0, 0.2335], ["N", 0.6667, 0.1667, 0.2335], ["N", 0.8333, 0.5, 0.2335], ["N", 0.0, 0.8333, 0.2335], ["N", 1.0, 0.3333, 0.2335], ["H", 0.3333, 1.0, 0.2551], ["H", 0.1667, 0.1667, 0.2551], ["H", 0.3333, 0.5, 0.2551], ["H", 0.5, 0.8333, 0.2551], ["H", 0.6667, 0.6667, 0.2551], ["H", 0.6667, 0.1667, 0.2551], ["H", 0.8333, 0.5, 0.2551], ["H", 0.0, 0.8333, 0.2551], ["H", 1.0, 0.3333, 0.2551], ["O", 0.9978, 0.0225, 0.9609], ["O", 0.99, 0.4924, 0.632], ["Sc", 0.5307, 0.2066, 0.7132], ["O", 0.0393, 0.9485, 0.7874], ["O", 0.0756, 0.828, 0.7461], ["Ta", 0.2485, 0.5383, 0.7797], ["Sc", 0.2384, 0.0037, 0.7683], ["O", 0.4972, 0.4992, 0.9605], ["O", 0.7432, 0.0199, 0.6855], ["O", 0.882, 0.8466, 0.6817], ["Sc", 0.6928, 0.357, 0.8587], ["O", 0.9365, 0.3158, 0.7378], ["O", 0.4964, 0.6588, 0.9179], ["O", 0.801, 0.6593, 0.9612], ["Sc", 0.4045, 0.6569, 0.709], ["Ta", 0.1828, 0.8413, 0.8808], ["Sc", 0.1699, 0.2926, 0.8221], ["Sc", 0.6633, 0.1114, 0.6613], ["O", 0.9758, 0.4928, 0.9608], ["O", 0.0152, 0.9945, 0.6315], ["O", 0.2884, 0.6373, 0.6319], ["O", 0.1515, 0.6913, 0.8582], ["O", 0.435, 0.302, 0.692], ["O", 0.4466, 0.1563, 0.9148], ["O", 0.891, 0.6126, 0.7897], ["O", 0.7284, 0.1217, 0.8594], ["Sc", 0.9045, 0.0472, 0.6579], ["O", 0.3836, 0.0069, 0.7909], ["Ta", 0.7638, 0.1509, 0.897], ["O", 0.2117, 0.2657, 0.7292], ["O", 0.8577, 0.029, 0.7457], ["O", 0.5839, 0.3533, 0.7449], ["Ta", 0.9099, 0.7648, 0.7708], ["O", 0.184, 0.4811, 0.8223], ["Sc", 0.736, 0.8712, 0.7107], ["O", 0.1443, 0.3372, 0.6315], ["O", 0.6725, 0.5243, 0.9159], ["O", 0.6656, 0.3507, 0.9606], ["O", 0.0907, 0.5664, 0.7826], ["O", 0.1809, 0.99, 0.9091], ["O", 0.9967, 0.4183, 0.6803], ["Sc", 0.6838, 0.6764, 0.6552], ["O", 0.5061, 0.5454, 0.747], ["Ta", 0.3085, 0.9971, 0.9387], ["Sc", 0.5173, 0.3431, 0.653], ["Sc", 0.3137, 0.1856, 0.8862], ["O", 0.1669, 0.8735, 0.9632], ["O", 0.3039, 0.9891, 0.8592], ["O", 0.4924, 0.2748, 0.8635], ["O", 0.9653, 0.6486, 0.9069], ["Ta", 0.8532, 0.6925, 0.8856], ["O", 0.3789, 0.2253, 0.7888], ["O", 0.8461, 0.6677, 0.6319], ["Ta", 0.7777, 0.1472, 0.752], ["Ta", 0.8515, 0.4616, 0.6646], ["O", 0.2448, 0.5429, 0.739], ["O", 0.8816, 0.393, 0.838], ["O", 0.7227, 0.291, 0.6858], ["Sc", 0.3377, 0.491, 0.9374], ["O", 0.4179, 0.6867, 0.7894], ["O", 0.5906, 0.6722, 0.6933], ["O", 0.2474, 0.3665, 0.7825], ["O", 0.6481, 0.8128, 0.9609], ["Sc", 0.9743, 0.7574, 0.7088], ["Ta", 0.1553, 0.4828, 0.6519], ["Sc", 0.8903, 0.0095, 0.79], ["Sc", 0.9124, 0.4767, 0.7594], ["O", 0.0616, 0.1717, 0.6847], ["O", 0.1558, 0.3313, 0.9607], ["O", 0.7592, 0.5607, 0.858], ["O", 0.3496, 0.164, 0.9626], ["O", 0.1898, 0.8402, 0.6318], ["O", 0.3685, 0.1796, 0.6341], ["O", 0.63, 0.9956, 0.9143], ["Sc", 0.3784, 0.3323, 0.7543], ["O", 0.4535, 0.9662, 0.9605], ["O", 0.7686, 0.7979, 0.7898], ["O", 0.3352, 0.653, 0.9597], ["O", 0.8234, 0.1492, 0.6343], ["O", 0.9664, 0.175, 0.8151], ["O", 0.6029, 0.1102, 0.7404], ["Sc", 0.054, 0.5559, 0.8271], ["O", 0.7087, 0.5145, 0.6783], ["O", 0.764, 0.3203, 0.9016], ["O", 0.9463, 0.173, 0.9061], ["O", 0.3317, 0.7698, 0.6847], ["Sc", 0.5044, 0.3287, 0.9364], ["O", 0.782, 0.292, 0.7786], ["Sc", 0.2302, 0.1525, 0.6983], ["O", 0.2601, 0.4842, 0.6841], ["Sc", 0.3926, 0.1489, 0.8297], ["O", 0.6062, 0.2272, 0.8204], ["O", 0.2425, 0.1995, 0.846], ["O", 0.1792, 0.9353, 0.6824], ["Sc", 0.5847, 0.7286, 0.7674], ["O", 0.7058, 0.8415, 0.6343], ["Sc", 0.5495, 0.1957, 0.7788], ["Ta", 0.6664, 0.6791, 0.9364], ["O", 0.7868, 0.7967, 0.9075], ["O", 0.3344, 0.1158, 0.7339], ["O", 0.4853, 0.9752, 0.6349], ["Sc", 0.6545, 0.5367, 0.7204], ["O", 0.9857, 0.6529, 0.6761], ["O", 0.3091, 0.8467, 0.9122], ["O", 0.5279, 0.5094, 0.6333], ["O", 0.4724, 0.0624, 0.6825], ["Sc", 0.4705, 0.8239, 0.9345], ["Sc", 0.0172, 0.8322, 0.6497], ["Sc", 0.7896, 0.2048, 0.8197], ["O", 0.0072, 0.8336, 0.8668], ["Sc", 0.8372, 0.4921, 0.9372], ["O", 0.6969, 0.3458, 0.6343], ["Sc", 0.0994, 0.3398, 0.7111], ["Ta", 0.9999, 0.1727, 0.9445], ["O", 0.7952, 0.7481, 0.7367], ["Ta", 0.3276, 0.9067, 0.6637], ["O", 0.5607, 0.8163, 0.7335], ["O", 0.8538, 0.172, 0.962], ["O", 0.8614, 0.569, 0.73], ["O", 0.3329, 0.3337, 0.9145], ["O", 0.7248, 0.0473, 0.7881]]}, "definitions": "The barrier for holes is the channel's valence edge less the insulator's, and that for electrons is the insulator's conduction edge less the channel's. By our own rule, the glass's valence edge passes over one filled level for every 20 anions, which in oxides usually puts it 0.2 to 0.7 eV under the highest, and with nitrogen can put it further. Its conduction edge passes over up to as many empty levels that are spread over fewer than ten atoms.", "run_times": ["r²SCAN and HSE06 on the channel's crystal (4 atoms): 11 s on 16 vCPUs (Intel Xeon).", "melt, quench and vibrations of the glass with PET-MAD, 6 runs (101 atoms): 3,150 to 4,320 s each on 4 vCPUs (AMD EPYC).", "r²SCAN relaxation of the glass in the DFT code, 6 runs (101 atoms): 267 to 1,305 s each on 16 vCPUs (AMD EPYC, Intel Xeon).", "levels of the glass in the DFT code, once with HSE06 and twice with dielectric-dependent PBE0, 6 runs (101 atoms): 251 to 356 s each on 16 vCPUs (AMD EPYC).", "melt and quench of the insulator on the channel with PET-MAD, 10 runs (289 atoms): 816 to 2,379 s each on 16 vCPUs (AMD EPYC, Intel Xeon).", "r²SCAN relaxation of the stack in the DFT code, 10 runs (379 atoms): 328 to 994 s each on 16 vCPUs (AMD EPYC, Intel Xeon)."]}